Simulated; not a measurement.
{"formula": "RaHg4", "space_group": "I4/mmm", "property": "relaxed structure and formation energy", "method": {"name": "r²SCAN", "program": "our DFT code", "known_error": "On alloys and other crystals with few anions or none in our tests, it missed measured formation enthalpies by 0.05 eV per atom and volumes by 1.5% on average."}, "notes": ["A learned potential took the relaxation's first steps, and DFT finished it. No distortion of lower symmetry was looked for, except any that an order of spins or orbitals brings, so the crystal may be unstable against one.", "The values with spin–orbit coupling rest on a further run, with no atom moved. All the others leave it out. In our tests on six compounds, our DFT code and VASP differed by 0.01 eV per atom on average in the coupling's effect on the formation energy.", "The hull is built from a list of measured and predicted phases of these elements, in the same method. Most of those were relaxed by a learned potential and then loosely by DFT, which in a few left the potential's cell as it was.", "The states at the Fermi level are averaged over about 0.1 eV.", "The formation energy is relative to bcc Ra and solid Hg.", "Nearly all the compounds of Ra from which the hull is built are copies of like elements' compounds, so a missing competing phase is likelier than usual.", "Radium has no stable isotope, so this crystal is radioactive."], "values": {"formation_energy_eV_per_atom": -0.4, "energy_above_hull_meV_per_atom": 0, "cohesive_energy_eV_per_atom": 1.06, "band_gap_eV": 0.0, "states_at_fermi_level_per_eV_per_atom": 0.43, "unenhanced_sommerfeld_coefficient_mJ_per_K2_per_mol_of_atoms": 1.0, "density_g_per_cm3": 11.29, "volume_Å3_per_atom": 30.26, "magnetic_order": "none", "formation_energy_with_spin_orbit_eV_per_atom": -0.419, "band_gap_with_spin_orbit_eV": 0.0, "states_at_fermi_level_with_spin_orbit_per_eV_per_atom": 0.39, "dimensions_of_bonding": 3, "is_polar": false, "nearest_neighbours_Å": {"Hg–Hg": 2.9, "Ra–Hg": 3.61}, "neighbours": {"Ra": "16 Hg (8 at 3.61 and 8 at 3.90 Å)", "Hg": "7 Hg (1 at 2.90, 2 at 3.07 and 4 at 3.54 Å) and 4 Ra (2 at 3.61 and 2 at 3.90 Å)"}, "lowest_mixture_of_other_formulas": [{"formula": "Ra3Hg11", "space_group": "Immm", "share_of_atoms": 0.8, "formation_energy_eV_per_atom": -0.407, "structure_is_by_analogy": true}, {"formula": "RaHg6", "space_group": "Pnma", "share_of_atoms": 0.2, "formation_energy_eV_per_atom": -0.314, "structure_is_by_analogy": true}], "energy_above_that_mixture_meV_per_atom": -12}, "structure": {"cell": {"a": 7.241, "c": 5.772}, "sites": [["Ra", "2a", 0, 0, 0], ["Hg", "8j", 0.2001, 0.5, 0]], "relaxed_in": "r²SCAN", "before_relaxation": {"source": "a guess, made by putting other elements into another crystal's structure, with its cell estimated from like compounds, by learned potentials and a fit to DFT's volumes", "space_group": "I4/m", "cell": {"a": 7.339, "c": 5.69}, "sites": [["Ra", "2a", 0, 0, 0], ["Hg", "8h", 0.199, 0.4724, 0]]}}, "notes_on_the_results": {"notes": ["The crystal's relaxation began in space group I4/m with 5 atoms in the primitive cell, and ended within 0.03 Å of the higher symmetry of space group I4/mmm.", "Another structure of this formula, one built by analogy with a form of BaHg₄, in space group I4/m, lies 1 meV per atom above the crystal, which counts as a tie, and has nearly the same volume.", "No lower state came from starting with parallel spins."]}, "run_times": {"relaxation_and_ground_state": ["The learned potential PET-MAD, first guess at the structure, which DFT may not use (5 atoms): 9 s on 4 vCPUs (Intel Xeon).", "Our DFT code, r²SCAN single point, 4 runs (5 atoms): from 12 s (6×6×6 k-mesh, light settings) to 28 s (6×6×6 k-mesh, spin-polarised, light settings) on 4 vCPUs (Intel Xeon), summing to 76 s.", "Our DFT code, r²SCAN relaxation, 2 runs (5 atoms, 256 k-points): 38 s (4 steps) and 60 s (6 steps) on 4 vCPUs (Intel Xeon).", "Our DFT code, r²SCAN relaxation (5 atoms, 640 k-points, 6 steps): 36 s on 16 vCPUs (Intel Xeon).", "Our DFT code, r²SCAN single point with band energies (5 atoms, 7×7×7 k-mesh, bands at 206 k-points): 27 s on 4 vCPUs (Intel Xeon).", "Our DFT code, r²SCAN single point with density of states (5 atoms, 5×5×5 k-mesh, 10×10×10 k-mesh for the density of states): 23 s on 4 vCPUs (Intel Xeon).", "Our DFT code, r²SCAN+SOC single point with density of states (5 atoms, 5×5×5 k-mesh, 10×10×10 k-mesh for the density of states): 49 s on 16 vCPUs (Intel Xeon).", "Together these used 38 vCPU-minutes."]}}